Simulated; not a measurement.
{"formula": "C10H8N4S", "space_group": "P3_221", "property": "effective masses", "method": {"name": "r²SCAN+rVV10 without spin–orbit coupling or phonons, as the bare bands' conductivity masses, averaged over each edge's carriers at 300 K", "program": "The DFT code and BoltzTraP2 26.3.1"}, "notes": ["A carrier's mass is the harmonic mean over directions.", "The distance to the next band is the least at one k-point, among the states within 0.1 eV of the edge.", "A density-of-states mass gives the effective density of states at 300 K, and can lie under the conductivity mass where a band isn't parabolic.", "Values are capped at 50 mₑ. A heavier mass is only rough, and the interpolation's noise can make it far too light.", "Coordinates of k are in the reciprocal axes of the conventional cell.", "The remaining notes are on the crystal's structure and ground state.", "In a crystal of molecules, the gap in r²SCAN+rVV10 was typically 35 to 45% narrower than by G₀W₀ in our tests."], "structure": {"cell": {"a": 7.057, "c": 16.464}, "sites": [["C", "6c", 0.0492, 0.1368, 0.6115], ["C", "6c", 0.0788, 0.8408, 0.3652], ["C", "6c", 0.1535, 0.6622, 0.4803], ["C", "6c", 0.2067, 0.6019, 0.7607], ["C", "6c", 0.3314, 0.6898, 0.3665], ["H", "6c", 0.0402, 0.6746, 0.5211], ["H", "6c", 0.0351, 0.4811, 0.7583], ["H", "6c", 0.1484, 0.2609, 0.5674], ["H", "6c", 0.278, 0.6527, 0.9697], ["N", "6c", 0.1738, 0.7256, 0.401], ["N", "6c", 0.2857, 0.5872, 0.498], ["S", "3a", 0.1474, 0, "2/3"]], "relaxed_in": "r²SCAN+rVV10", "starting_structure": "a measured one from the Crystallography Open Database"}, "values": {"electron_mass_mₑ": 7.6, "electron_masses_by_direction_mₑ": {"in the ab plane": "over 50", "along c": 2.6}, "electron_density_of_states_mass_mₑ": 14, "effective_density_of_conduction_states_at_300_K_per_cm3": 1.3e+21, "conduction_bottom_at": "near k = (0.01, 0.21, 0.5)", "distance_to_the_next_conduction_band_eV": 0.0, "hole_mass_mₑ": 23, "hole_masses_by_direction_mₑ": {"in the ab plane": 22, "along c": 27}, "hole_density_of_states_mass_mₑ": 12, "effective_density_of_valence_states_at_300_K_per_cm3": 1e+21, "valence_top_at": "Γ", "distance_to_the_next_valence_band_eV": 0.0}, "ground_state": {"method": "r²SCAN+rVV10", "program": "dft", "energy_above_hull_meV_per_atom": 264, "magnetic_order": "none"}, "notes_on_the_results": {"notes": ["The conduction band comes within 0.02 eV of its bottom at A too.", "Electrons, whose edge lies at a point near k = (0.01, 0.21, 0.5): 280 mₑ in the ab plane and 2.59 along c, with a harmonic mean of 7.63. Their band comes within 0.02 eV of that edge at A, where the gap counts as direct. Their density-of-states mass, with all bands and valleys, is 14.2 mₑ. At the edge's own wavevector, the next band lies 0.20 eV higher. Among the states within 0.1 eV of the edge, that vertical distance falls to zero.", "The valence band comes within 0.02 eV of its top at A too.", "The remaining notes are on the crystal's structure and ground state.", "Its volume ends 7% smaller than in the measured structure from which it began. The calculation leaves out thermal and zero-point expansion."], "on_the_method": {"known_error": "We have no test on crystals of molecules or on bands as narrow as its electrons' and holes', whose masses depend strongly on the functional, and whose real carriers often hop as small polarons."}}, "run_times": {"this_property": ["r²SCAN+rVV10 single point with band energies, 7 runs (69 atoms, 36 k-points): from 18 s (bands at 2 k-points) to 8.5 min (bands at 320 k-points) on 16 vCPUs, summing to 22 min.", "BoltzTraP2, band interpolation and Boltzmann transport (69 atoms, 11 bands, 456 irreducible k-points): 7 s on 4 vCPUs (AMD EPYC).", "Together these used 5.9 vCPU-hours."]}}